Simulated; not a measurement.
{"formula": "K2TeO3", "space_group": "P-3", "property": "point defect", "of": {"defect": "interstitial H"}, "method": {"name": "HSE06 supercell at one k-point, with the atoms held where r²SCAN left them after a search in PBEsol, and corrected for its size", "program": "VASP 6.6.1, with our DFT code for the band gap and the permittivities, and pydefect 0.10.1 for the correction"}, "notes": ["Charges from +1 to −1 were calculated, in a supercell of 72 atoms whose images lie 10.9 Å apart. There, at one mean-value k-point, away from Γ, VASP relaxed ten defect structures with PBEsol, and then, with r²SCAN, the best at each charge that the defect held. A relaxation stops, often at its first step in the second functional, once it is predicted to gain under 4 meV more in the first or 8 meV in the second, and that gain is counted. One that runs out of steps may have up to 50 meV left. The size correction (after Kumagai and Oba) uses a static permittivity of 5.6 to 7.1 by axis.", "VASP then ran HSE06 on three of the defect's structures and on the perfect cell, with the atoms held. Those are the states that were stable in r²SCAN or might become so, and the hybrid hasn't tested any other charge. The valence-band top is the perfect cell's highest level, moved by r²SCAN's step from its k-point to the true top, and the gap of 4.8 eV is HSE06's by our DFT code. These values leave out spin–orbit coupling, which hardly changes the ground state's gap.", "Only its likeliest places were calculated, so a lower one may have been missed. Only the nearest neighbours are listed, so longer bonds may be left out.", "The remaining notes are on the crystal's structure and ground state.", "The gap in r²SCAN is typically 20 to 30% too narrow, by our tests."], "caution": "Some of these results are doubtful; see the notes after them.", "values": {"host_band_gap_eV": 4.76, "stable_charges": [1, -1], "further_charges_may_be_stable": true, "transition_levels": [{"charges": "+1/-1", "above_valence_band_eV": 3.39, "below_conduction_band_eV": 1.37}]}, "structure": {"cell": {"a": 6.293, "c": 7.045}, "sites": [["K", "1a", 0, 0, 0], ["K", "1b", 0, 0, 0.5], ["K", "2d", "1/3", "2/3", 0.1211], ["Te", "2d", "1/3", "2/3", 0.6419], ["O", "6g", 0.1058, 0.3792, 0.7635]], "relaxed_in": "r²SCAN", "starting_structure": "a measured one from the Crystallography Open Database"}, "ground_state": {"method": "r²SCAN", "program": "our DFT code", "energy_above_hull_meV_per_atom": 0, "magnetic_order": "none"}, "notes_on_the_results": {"notes": ["As the Fermi level rises through the gap, the defect's charge goes from +1 to −1. (+1/−1) lies 3.39 eV above the valence-band top and 1.37 eV below the conduction-band bottom. It takes more than one electron at once, but there the charge 0 lies 0.05 eV higher, so near that a negative U isn't shown.", "Counting from the valence-band top, the study from r²SCAN's energies, in the same gap, has (+1/0) at 2.40 eV; (0/−1) unsettled at 4.10 eV. That study's energy at a charge of 0 isn't plain r²SCAN's, whose self-interaction tends to spread a carrier. The trapped electron's energy is taken from its orbital, as calculated in the same structure without that carrier.", "At a charge of +1, it has 1 O at 1.02 Å, and 2 O atoms have moved 1.1 to 1.3 Å towards it. At a charge of −1, it has 2 Te at 2.19 Å, 2 O at 2.65 Å and 4 K at 2.85 to 3.10 Å.", "With self-interaction taken out, the study in r²SCAN traps an electron 2.36 eV from the conduction-band bottom, at a charge of 0. Methods can differ by half an eV or more on such a carrier, even on one structure.", "HSE06 often makes so wide a gap too narrow, by a few tenths of an eV or, in the widest, by over 2 eV, so levels may lie further from one edge or both than is given, and one just inside the true gap may be missed.", "Another form of this crystal is 3 meV per atom lower, so this one may be unstable to a distortion that this supercell can't hold."], "on_the_method": {"known_error": "This sort of defect wasn't checked systematically, but donors' levels deeper than 0.1 eV were 0.3 eV from measured ones on average, and anion vacancies' 0.5 eV."}}, "run_times": {"this_property": ["Our DFT code, r²SCAN single point (12 atoms, 4×4×4 k-mesh): 8 s on 4 vCPUs (AMD EPYC).", "Our DFT code, HSE06 single point with band energies (12 atoms, 3×3×3 k-mesh, bands at 3 k-points): 43 s on 16 vCPUs (AMD EPYC).", "Our DFT code, r²SCAN single point with band energies (12 atoms, 81 k-points, bands at 4 k-points): 9 s on 4 vCPUs (AMD EPYC).", "Our DFT code, r²SCAN DFPT Γ-point phonons, permittivity and Born charges with their ground state (12 atoms, 4×4×4 k-mesh, further k-points of its own for the field's response): 24 s on 16 vCPUs (AMD EPYC).", "pydefect, finite-size charge corrections, 20 runs: 2 to 5 s each on 4 vCPUs (AMD EPYC), summing to 50 s.", "Its runs, timed or not, include those on the perfect crystal, and the semilocal search for the defect's structures."]}}